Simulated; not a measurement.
{"material": "amorphous SiO₂/largely crystalline HfO₂ with an oxide layer of 75% V and 25% Sc", "family": "dipole layers between amorphous silica and largely crystalline hafnia", "design": {"dopant": "V", "codopant": "Sc", "share": 25}, "added_cations_1e14_per_cm2": {"Sc": 1.81, "V": 5.44}, "method": "Learned potentials made this structure. NEP89 quenched the two films, and PET-MAD relaxed them, and then, with every mass set to 25 u, melted the middle of the stack at 5000 K, held it at 3200 K for 4.5 ps, cooled it to 1400 K in 9 ps and then to 100 K, and relaxed it. r²SCAN at 500 eV (PAW, Γ point, dipole correction) then relaxed it for up to 12 steps, towards 0.12 eV/Å. Atoms tagged 0 stayed where the potentials put them, and those tagged 2 moved as one body. The undoped stacks' and crystalline oxides' values were calculated beforehand in the DFT code, with the same PAW files. A threshold shift is the vacuum step of a blank, which is the same stack with a layer of HfO₂, less this stack's.", "check_against_measurements": "This method missed its check: for six elements, differences between mean shifts were 0.32 V off, where 0.25 was allowed and predicting no change gives 0.44. That supports a large change's direction, and not its size. The other quantities are unchecked. Measured with Sc alone, in other stacks: −0.05 V for a whole film of its oxide, with fixed charge taken out (Adachi et al., ECS Transactions 11(4), 157, 2007). No measured shift was compared for V.", "limits": "There is no silicon channel, gate metal or fixed charge, and the layer was put at the interface by hand. The potentials have no explicit long-range electrostatics. PET-MAD's energies favour large dipoles more than r²SCAN's do, so it probably exaggerates differences between layers. The slab's free faces can set its gap. The melt's height is fixed by an assumed volume for each oxide, which the added thickness mostly repeats.", "note": "This is one small glass. Its step scatters from glass to glass by 0.6 to 1.2 V, depending on the layer, so only the mean of many is a prediction. A state's shares are as the DFT code divides it among the atoms, and another division would give other shares.", "zero_of_the_shifts": "The blank only adds HfO₂ to HfO₂, which should shift nothing, yet its vacuum step lies 0.26 ± 0.05 V from that of the stack with no layer, for an unknown cause. So the zero of these shifts is unsure by about that much, and those from the blank were mostly more negative than the measured ones. This layer's mean shift is negative from the blank and positive from the stack with no layer, so the calculation doesn't show which way it moves a threshold.", "threshold_shift_of_all_cells_V": {"mean": -0.127, "standard_error": 0.072, "cells": 121, "mean_from_the_stack_with_no_layer": 0.141}, "r2SCAN": {"vacuum_step_hafnia_less_silica_eV": -0.251, "slab_gap_eV": 0.684, "highest_filled_state_shares": {"O": 0.92, "Si": 0.0, "Hf": 0.07, "V": 0.0, "Sc": 0.0}, "lowest_empty_state_shares": {"O": 0.29, "Si": 0.02, "Hf": 0.0, "V": 0.69, "Sc": 0.0}, "threshold_shift_V": -0.84, "largest_force_left_eV_per_angstrom": 0.103, "dopants": {"Sc": {"effective_coordination_number": 5.55, "oxygen_bond_angstrom": 2.13, "share_of_its_oxygens_on_Si": 0.0, "share_of_its_oxygens_on_Hf": 0.73}, "V": {"effective_coordination_number": 3.73, "oxygen_bond_angstrom": 1.702, "share_of_its_oxygens_on_Si": 0.22, "share_of_its_oxygens_on_Hf": 0.52}}, "Si_O_Si_bridges": 43, "oxygens_on_one_Si": 10, "O_O_bonds": 0}, "structure_from_the_learned_potentials": {"cell_angstrom": [10.5, 10.5, 30.0], "elements": "O O O Si O O Si Si O O O O O O Si O O Si Si O O O Si O O Si Si Si Si O O O Si Si O O O O O O O O O Si O Si O O O O O O Si Si Si O Si O Si O Si O O Si O Si Si O O O O O O O Hf Hf O O O Hf O O O Hf O Hf Hf O O O O Hf O Hf O O Hf O Hf O Hf O O Hf O Hf O O O O O O Hf O O O O Hf Hf Hf O O O O O Hf O Hf O O O Hf Hf Hf O O Hf O Hf O O O O O O V O V O V V O O V Sc O Sc O O O O V O O O O O O O O", "tags": "01010100010011000111100111110000001010000111001100110011100000001111001121211112211112222111111121111222212212222111221122211112121121122122112111111111111111111111111111", "positions_angstrom": [[1.491, 1.993, 8.908], [2.017, 4.141, 10.331], [9.067, 2.102, 5.402], [6.027, 7.908, 11.172], [9.126, 8.83, 7.56], [4.642, 9.438, 18.09], [10.117, 4.784, 8.284], [3.852, 3.66, 6.571], [1.049, 8.034, 7.627], [5.2, 8.643, 9.994], [8.272, 7.332, 5.56], [5.706, 0.946, 8.129], [7.529, 2.369, 9.598], [0.318, 10.106, 9.196], [5.2, 6.271, 7.186], [8.322, 10.027, 5.365], [3.523, 3.583, 8.131], [0.704, 0.991, 9.936], [5.349, 9.934, 16.715], [1.123, 2.957, 16.538], [7.421, 7.282, 10.602], [2.605, 4.09, 5.659], [10.39, 8.672, 8.562], [1.676, 0.753, 11.218], [2.733, 5.637, 12.357], [8.841, 3.012, 10.306], [7.622, 10.082, 11.72], [1.988, 4.272, 11.959], [1.323, 4.971, 6.034], [8.034, 4.657, 5.756], [4.728, 7.453, 6.18], [4.507, 6.543, 8.633], [7.152, 0.854, 8.88], [3.943, 8.838, 6.476], [2.866, 7.462, 10.364], [4.949, 4.838, 6.482], [9.674, 4.385, 9.797], [9.481, 3.463, 7.58], [6.614, 1.457, 5.684], [8.233, 0.871, 7.661], [0.058, 4.29, 5.294], [7.341, 10.351, 10.112], [2.157, 0.85, 14.624], [3.961, 7.915, 9.262], [1.112, 4.947, 7.662], [1.286, 8.006, 6.014], [9.889, 1.789, 10.464], [3.705, 2.141, 10.333], [4.82, 10.1, 6.049], [6.773, 6.34, 7.447], [0.475, 4.39, 12.649], [9.995, 7.672, 9.785], [9.26, 3.594, 5.963], [5.319, 1.043, 6.539], [2.704, 2.994, 9.368], [3.154, 8.232, 12.813], [3.027, 1.565, 11.709], [9.29, 6.03, 7.645], [9.034, 8.709, 5.935], [0.013, 8.662, 5.286], [8.076, 6.075, 6.563], [2.578, 8.879, 5.626], [1.52, 6.485, 5.537], [8.101, 0.973, 6.038], [6.425, 9.086, 12.222], [3.414, 7.008, 11.852], [8.948, 7.665, 11.01], [2.068, 8.614, 15.134], [3.565, 8.89, 8.055], [4.25, 2.17, 6.143], [3.941, 0.584, 12.552], [8.964, 9.128, 11.714], [6.97, 5.33, 24.008], [0.143, 5.138, 22.149], [4.258, 5.567, 24.108], [4.18, 9.87, 20.256], [3.407, 3.569, 21.194], [6.735, 9.062, 16.888], [1.444, 5.89, 15.62], [4.375, 1.664, 24.147], [8.282, 0.215, 24.15], [2.445, 0.513, 17.249], [6.796, 3.957, 20.652], [8.941, 8.304, 20.193], [5.881, 0.969, 16.659], [7.04, 7.257, 23.321], [1.476, 3.523, 22.538], [5.336, 7.28, 24.54], [0.056, 3.447, 24.127], [5.813, 0.17, 20.806], [10.189, 1.488, 13.79], [10.396, 5.28, 20.018], [3.212, 6.826, 17.272], [0.638, 10.058, 18.476], [8.351, 1.385, 21.748], [2.788, 0.852, 20.752], [9.632, 9.037, 23.943], [3.316, 9.268, 22.011], [2.145, 7.309, 19.205], [8.626, 1.248, 18.383], [8.348, 10.335, 16.902], [8.098, 8.015, 24.714], [8.385, 6.14, 22.176], [9.248, 5.067, 23.701], [5.765, 1.914, 22.714], [9.609, 1.693, 20.205], [2.789, 2.073, 23.065], [4.968, 5.354, 22.293], [9.194, 3.587, 19.352], [2.404, 4.979, 23.544], [3.053, 10.456, 24.307], [8.557, 8.97, 22.232], [6.46, 3.835, 22.559], [2.615, 2.915, 12.56], [0.762, 1.606, 18.919], [2.417, 6.181, 20.963], [10.331, 6.727, 24.187], [4.248, 8.894, 23.777], [5.812, 7.611, 18.375], [7.438, 4.706, 18.894], [4.705, 3.614, 24.622], [5.566, 10.474, 24.267], [8.093, 3.254, 23.606], [10.083, 10.149, 20.253], [0.975, 3.547, 20.497], [4.159, 5.266, 20.397], [4.336, 1.806, 18.738], [9.459, 1.759, 23.484], [7.018, 8.305, 19.657], [0.28, 0.309, 24.094], [9.274, 7.071, 15.952], [2.591, 2.529, 19.683], [6.902, 0.074, 22.641], [3.325, 9.8, 13.953], [0.979, 8.12, 17.542], [2.951, 7.307, 24.003], [1.762, 0.177, 22.574], [3.336, 4.305, 18.769], [1.368, 6.784, 22.796], [5.873, 8.728, 22.374], [0.375, 1.703, 21.984], [0.283, 7.336, 20.407], [0.91, 8.753, 22.91], [6.391, 3.42, 17.68], [4.175, 7.571, 19.742], [5.068, 2.44, 17.349], [3.93, 3.232, 16.392], [1.873, 7.395, 16.244], [8.7, 9.957, 14.903], [9.323, 4.878, 12.72], [8.307, 5.826, 15.992], [10.489, 0.457, 16.598], [8.562, 5.034, 14.232], [1.505, 1.248, 16.121], [2.378, 4.655, 17.023], [8.68, 6.236, 19.396], [9.622, 2.681, 17.274], [2.157, 9.261, 19.458], [4.676, 9.579, 15.321], [5.048, 6.771, 11.781], [8.398, 1.85, 15.77], [8.729, 1.021, 14.214], [5.72, 5.741, 19.152], [6.91, 6.273, 16.928], [8.909, 4.56, 17.017], [9.371, 6.47, 12.052], [7.739, 0.87, 12.662], [9.246, 9.107, 18.196], [1.083, 5.548, 18.472], [8.444, 3.687, 11.798]]}, "structure_after_r2SCAN": {"cell_angstrom": [10.5, 10.5, 30.0], "elements": "O O O Si O O Si Si O O O O O O Si O O Si Si O O O Si O O Si Si Si Si O O O Si Si O O O O O O O O O Si O Si O O O O O O Si Si Si O Si O Si O Si O O Si O Si Si O O O O O O O Hf Hf O O O Hf O O O Hf O Hf Hf O O O O Hf O Hf O O Hf O Hf O Hf O O Hf O Hf O O O O O O Hf O O O O Hf Hf Hf O O O O O Hf O Hf O O O Hf Hf Hf O O Hf O Hf O O O O O O V O V O V V O O V Sc O Sc O O O O V O O O O O O O O", "tags": "01010100010011000111100111110000001010000111001100110011100000001111001121211112211112222111111121111222212212222111221122211112121121122122112111111111111111111111111111", "positions_angstrom": [[1.491, 1.993, 8.908], [2.067, 4.112, 10.338], [9.067, 2.102, 5.402], [6.057, 7.862, 11.129], [9.126, 8.83, 7.56], [5.068, 9.173, 18.083], [10.117, 4.784, 8.284], [3.852, 3.66, 6.571], [1.049, 8.034, 7.627], [5.217, 8.628, 9.978], [8.272, 7.332, 5.56], [5.706, 0.946, 8.129], [7.539, 2.375, 9.579], [0.325, 10.097, 9.197], [5.2, 6.271, 7.186], [8.322, 10.027, 5.365], [3.523, 3.583, 8.131], [0.728, 0.977, 9.943], [5.772, 9.683, 16.709], [1.535, 2.738, 16.585], [7.452, 7.249, 10.549], [2.605, 4.09, 5.659], [10.39, 8.672, 8.562], [1.723, 0.728, 11.197], [2.791, 5.596, 12.36], [8.861, 2.987, 10.292], [7.647, 10.039, 11.733], [2.069, 4.216, 11.964], [1.323, 4.971, 6.034], [8.034, 4.657, 5.756], [4.728, 7.453, 6.18], [4.507, 6.543, 8.633], [7.152, 0.854, 8.88], [3.943, 8.838, 6.476], [2.876, 7.431, 10.358], [4.949, 4.838, 6.482], [9.689, 4.37, 9.795], [9.481, 3.463, 7.58], [6.614, 1.457, 5.684], [8.233, 0.871, 7.661], [0.058, 4.29, 5.294], [7.353, 10.369, 10.13], [2.441, 0.68, 14.614], [3.961, 7.913, 9.262], [1.112, 4.947, 7.662], [1.286, 8.006, 6.014], [9.903, 1.764, 10.456], [3.737, 2.091, 10.307], [4.82, 10.1, 6.049], [6.773, 6.34, 7.447], [0.537, 4.314, 12.604], [10.021, 7.642, 9.763], [9.26, 3.594, 5.963], [5.319, 1.043, 6.539], [2.73, 2.96, 9.372], [3.306, 8.206, 12.761], [3.097, 1.496, 11.703], [9.29, 6.03, 7.645], [9.034, 8.709, 5.935], [0.013, 8.662, 5.286], [8.076, 6.075, 6.563], [2.578, 8.879, 5.626], [1.52, 6.485, 5.537], [8.101, 0.973, 6.038], [6.445, 9.022, 12.202], [3.474, 6.955, 11.822], [8.972, 7.619, 10.986], [2.522, 8.421, 15.172], [3.565, 8.89, 8.055], [4.25, 2.17, 6.143], [4.051, 0.516, 12.5], [8.98, 9.074, 11.689], [7.463, 5.024, 24.024], [0.636, 4.838, 22.157], [4.751, 5.261, 24.124], [4.628, 9.639, 20.259], [3.812, 3.315, 21.195], [7.146, 8.796, 16.868], [1.88, 5.656, 15.617], [4.867, 1.358, 24.163], [8.775, -0.091, 24.166], [2.905, 0.234, 17.215], [7.306, 3.624, 20.671], [9.396, 8.026, 20.198], [6.337, 0.713, 16.697], [7.532, 6.951, 23.338], [1.968, 3.217, 22.555], [5.829, 6.974, 24.557], [0.548, 3.141, 24.143], [6.276, -0.127, 20.811], [10.42, 1.191, 13.612], [10.848, 4.991, 20.032], [3.662, 6.564, 17.257], [1.071, 9.778, 18.469], [8.849, 1.09, 21.754], [3.25, 0.597, 20.744], [10.125, 8.731, 23.959], [3.81, 8.998, 22.014], [2.589, 7.04, 19.208], [9.095, 0.984, 18.383], [8.761, 10.078, 16.919], [8.591, 7.709, 24.73], [8.878, 5.834, 22.193], [9.741, 4.761, 23.718], [6.258, 1.608, 22.73], [10.125, 1.438, 20.228], [3.281, 1.767, 23.082], [5.461, 5.048, 22.309], [9.668, 3.308, 19.301], [2.896, 4.673, 23.561], [3.545, 10.15, 24.323], [9.05, 8.664, 22.249], [6.953, 3.529, 22.576], [2.71, 2.863, 12.553], [1.244, 1.298, 18.903], [2.861, 5.917, 20.971], [10.824, 6.421, 24.204], [4.74, 8.588, 23.793], [6.251, 7.351, 18.391], [7.878, 4.417, 18.94], [5.198, 3.308, 24.638], [6.059, 10.168, 24.284], [8.586, 2.948, 23.622], [10.521, 9.873, 20.233], [1.376, 3.207, 20.5], [4.612, 5.024, 20.422], [4.802, 1.542, 18.752], [9.952, 1.453, 23.5], [7.484, 8.032, 19.646], [0.773, 0.003, 24.111], [9.654, 6.832, 15.949], [3.05, 2.269, 19.676], [7.395, -0.232, 22.658], [3.664, 9.688, 13.974], [1.406, 7.829, 17.535], [3.444, 7.001, 24.019], [2.254, -0.129, 22.59], [3.82, 4.056, 18.769], [1.86, 6.478, 22.812], [6.365, 8.422, 22.39], [0.869, 1.392, 22.006], [0.726, 7.054, 20.368], [1.402, 8.447, 22.926], [6.818, 3.2, 17.66], [4.603, 7.264, 19.73], [5.51, 2.191, 17.358], [4.342, 2.925, 16.388], [2.328, 7.154, 16.243], [9.01, 9.739, 14.889], [9.395, 4.812, 12.672], [8.652, 5.614, 16.015], [10.906, 0.227, 16.586], [8.726, 4.903, 14.205], [1.913, 1.026, 16.175], [2.819, 4.412, 17.029], [9.133, 5.94, 19.4], [10.025, 2.451, 17.286], [2.581, 8.987, 19.461], [5.082, 9.436, 15.289], [5.098, 6.686, 11.693], [8.819, 1.652, 15.751], [8.998, 0.805, 14.202], [6.211, 5.491, 19.232], [7.266, 6.062, 16.936], [9.282, 4.328, 16.978], [9.393, 6.411, 12.016], [7.826, 0.755, 12.746], [9.679, 8.838, 18.168], [1.544, 5.256, 18.484], [8.465, 3.633, 11.79]]}, "run_times": ["melt and quench of 2 cells with the learned potential PET-MAD, 64 runs (170 atoms): 3,135 to 6,532 s each on 4 vCPUs (AMD EPYC).", "r²SCAN relaxation, 127 runs (170 atoms): 95 to 1,466 s each on 16 vCPUs (AMD EPYC, Intel Xeon).", "HSE06 single point, 4 runs (170 atoms): 606 to 835 s each on 16 vCPUs (AMD EPYC)."]}